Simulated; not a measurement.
{"formula": "Zn2InRuO6", "space_group": "C2/c", "property": "electric field gradients and quadrupole couplings", "method": {"name": "r²SCAN", "program": "dft", "known_error": "In our tests on 74 crystals, none a known magnet or with a U, 83 quadrupole couplings lay typically 10% from the measured ones, but small ones can be far off, and in four salts with nearly degenerate d orbitals Fe's Mössbauer splittings were mostly 1.6 to 3 times too large."}, "notes": ["The gradients are for atoms at rest. Vzz is the tensor's principal value of largest size. A coupling is the size of eQVzz/h, for the isotope's tabulated quadrupole moment Q (Stone, IAEA, INDC(NDS)-0833, 2021). A site's number counts its element's sites in the structure's order.", "Spin–orbit coupling is left out, which can move the gradients at and beside In. In our tests it moved some heavy elements' by next to nothing, and Bi's in Bi₂Se₃ by over half.", "The remaining notes are on the crystal's structure and ground state.", "A non-collinear magnetic order, of which none was calculated, may be lower.", "r²SCAN can choose the wrong magnetic order, or give one to a crystal that really has none."], "caution": "Some of these results are doubtful; see the notes after them.", "values": {"sites": {"Zn": {"Vzz_1e21_V_per_m2": -2.67, "asymmetry": 0.73, "isotope": "67Zn", "quadrupole_coupling_size_MHz": 7.88, "highest_NQR_line_MHz": 2.18}, "In": {"Vzz_1e21_V_per_m2": 8.59, "asymmetry": 0.28, "Vzz_axis": "at 67° to its shortest bond (to O)", "isotope": "115In", "quadrupole_coupling_size_MHz": 160, "highest_NQR_line_MHz": 26.5}, "Ru": {"Vzz_1e21_V_per_m2": -6.16, "asymmetry": 0.26, "isotope": "101Ru", "quadrupole_coupling_size_MHz": 68.5, "highest_NQR_line_MHz": 20.3}, "O1": {"Vzz_1e21_V_per_m2": -6.27, "asymmetry": 0.94, "isotope": "17O", "quadrupole_coupling_size_MHz": 3.88, "highest_NQR_line_MHz": 1.04}, "O2": {"Vzz_1e21_V_per_m2": 3.02, "asymmetry": 0.85, "isotope": "17O", "quadrupole_coupling_size_MHz": 1.87, "highest_NQR_line_MHz": 0.506}, "O3": {"Vzz_1e21_V_per_m2": -7.4, "asymmetry": 0.94, "isotope": "17O", "quadrupole_coupling_size_MHz": 4.58, "highest_NQR_line_MHz": 1.22}}}, "structure": {"cell": {"a": 9.605, "b": 9.169, "c": 5.449, "beta": 97.62}, "sites": [["Zn", "8f", 0.1819, 0.0942, 0.302], ["In", "4e", 0, 0.4104, 0.25], ["Ru", "4e", 0, 0.773, 0.25], ["O", "8f", 0.1059, 0.2443, 0.0764], ["O", "8f", 0.1126, 0.401, 0.6264], ["O", "8f", 0.1248, 0.0905, 0.6365]], "relaxed_in": "r²SCAN", "starting_structure": "a calculated one from the Alexandria database"}, "ground_state": {"method": "r²SCAN", "program": "dft", "energy_above_hull_meV_per_atom": 24, "magnetic_order": "antiferromagnetic"}, "notes_on_the_results": {"notes": ["By Löwdin's projections, In's p orbital along the axis of Vzz holds 0.39 electrons, and the two across it 0.42 each on average. These counts move charge from anions to cations, so they compare only between sites with like neighbours, and to about 0.03 electron. In our tests an imbalance of under 0.2 electron followed the gradient poorly.", "The gradients are those of the magnetic state, whose order, uneven filling of the orbitals or slight distortion can give a site a gradient or an asymmetry that the structure's symmetry forbids. Where it makes a site's atoms differ, the largest is given. Vzz runs from −7.40 to −7.15 at O3. An NQR line leaves out the hyperfine field of that order, which would split it.", "Where the asymmetry is near 1, Vzz's sign and axis say little.", "The remaining notes are on the crystal's structure and ground state.", "Without a U, the gap in r²SCAN of a compound with moments on an open d shell can be several times too narrow.", "The ground state leaves out spin–orbit coupling, which is strong on Ru, and can change or remove the moments, and with them the order and any gap."]}, "run_times": {"this_property": ["r²SCAN single point with electric field gradients (40 atoms, 90 k-points, spin-polarised): 51 s on 16 vCPUs (AMD EPYC).", "r²SCAN single point (40 atoms, 90 k-points, spin-polarised): 63 s on 16 vCPUs (AMD EPYC).", "Together these used 30 vCPU-minutes."]}}